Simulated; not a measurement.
{"formula": "AgPtInO4", "space_group": "Imma", "property": "Bader charges", "method": {"name": "r²SCAN, with Bader's analysis of the density", "program": "our DFT code", "known_error": "In our tests on over 100 crystals, our DFT code's and VASP's mean charges of an element differed by 0.01 e in the median, and by about 0.3 e at most, in perchlorates, where our DFT code's match a calculation with all the electrons."}, "notes": ["Sites are numbered by element in the order of the structure's list, and are given only where an element's atoms differ by 0.05 e or more.", "A Bader charge is not an oxidation state: in a salt it's usually smaller, and in an alloy it also counts how the atoms share the space.", "Our own script averages the atoms' charges, and gives any maximum of the density on a bond between two like atoms of a non-metal or metalloid to those atoms.", "The values leave out spin–orbit coupling.", "The remaining notes are on the crystal's structure and ground state.", "r²SCAN puts Cu's and Ag's filled d levels too high, so such a compound's gap is typically 0.8 to 1.5 eV too narrow, and can close."], "values": {"mean_charges_e": {"Ag": 0.69, "Pt": 1.56, "In": 1.92, "O": -1.04}, "charges_of_unlike_sites_e": {"O1": -0.97, "O2": -1.11}, "mean_basin_volumes_Å3": {"Ag": 21.0, "Pt": 13.2, "In": 12.4, "O": 12.0}}, "structure": {"cell": {"a": 6.289, "b": 6.556, "c": 9.162}, "sites": [["Ag", "4e", 0, 0.25, 0.6328], ["Pt", "4c", 0.25, 0.25, 0.25], ["In", "4a", 0, 0, 0], ["O", "8h", 0, 0.0522, 0.24], ["O", "8i", 0.2231, 0.25, 0.0285]], "relaxed_in": "r²SCAN", "starting_structure": "a calculated one from the Alexandria database"}, "ground_state": {"method": "r²SCAN", "program": "our DFT code", "energy_above_hull_meV_per_atom": 103, "magnetic_order": "none"}, "run_times": {"this_property": ["Our DFT code, r²SCAN single point with Bader charges (14 atoms, 192 k-points): 19 s on 4 vCPUs (AMD EPYC)."]}}